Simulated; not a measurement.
{"formula": "Ti12AlSn3", "space_group": "Pmmm", "property": "relaxed structure and formation energy", "method": {"name": "r²SCAN", "program": "dft", "known_error": "On alloys and other crystals with few anions or none in our tests, it missed measured formation enthalpies by 0.05 eV per atom and volumes by 1.5% on average. Its competing phases and elements may have used any of our builds. Put on one zero, their energies agreed within 0.13 meV per atom in nine of ten, but about one magnetic run in fifty ended in another state."}, "notes": ["A learned potential took the relaxation's first steps, and DFT finished it. No distortion of lower symmetry was looked for, except any that an order of spins or orbitals brings, so the crystal may be unstable against one.", "The values with spin–orbit coupling rest on a further run, with no atom moved and the spins started along c. All the others leave it out.", "The hull is built from a list of measured and predicted phases of these elements, in the same method. Most of those were relaxed by a learned potential and then loosely by DFT, which in a few left the potential's cell as it was.", "In our tests the cohesive energies of 22 transition metals missed by 0.4 eV per atom on average, and a compound carries its elements' errors in proportion.", "The states at the Fermi level are averaged over about 0.1 eV.", "A label such as Ti1 counts that element's sites, in the structure's order.", "The formation energy is relative to ω-Ti (lower in r²SCAN than its usual form), fcc Al and grey Sn.", "Our list of phases has no other structure of this formula, so none was compared.", "r²SCAN puts grey tin, the reference for Sn, about 0.1 eV per atom too far below white tin, the metal (against the real difference in Mehl et al., arXiv:2010.07168). So a metal's formation energy can be about 0.1 eV too high for each Sn atom, as our fit to measured intermetallics also finds, with a wide scatter. That changes its energy above the hull only where elemental Sn is a competing phase.", "r²SCAN can give a metal moments that are too large, or that the real one lacks, and can choose the wrong order."], "caution": "Some of these results are doubtful; see the notes after them.", "values": {"formation_energy_eV_per_atom": -0.307, "energy_above_hull_meV_per_atom": 24, "cohesive_energy_eV_per_atom": 4.66, "band_gap_eV": 0.0, "states_at_fermi_level_per_eV_per_atom": 0.78, "unenhanced_sommerfeld_coefficient_mJ_per_K2_per_mol_of_atoms": 1.85, "density_g_per_cm3": 5.54, "volume_Å3_per_atom": 17.95, "magnetic_order": "ferromagnetic", "kind_of_order_is_decided_in_this_method": false, "net_moment_μB_per_formula_unit": 12.03, "formation_energy_with_spin_orbit_eV_per_atom": -0.308, "band_gap_with_spin_orbit_eV": 0.0, "states_at_fermi_level_with_spin_orbit_per_eV_per_atom": 0.79, "dimensions_of_bonding": 3, "is_polar": false, "nearest_neighbours_Å": {"Ti–Ti": 2.47, "Ti–Al": 2.85, "Ti–Sn": 2.91}, "neighbours": {"Ti1 and Ti3": "10 Ti (2 at 2.47 to 2.68 and 8 at 3.13 to 3.21 Å), 2 Sn at 2.92 to 2.96 Å and 2 Al at 2.91 to 2.93 Å", "Ti2 and Ti4": "10 Ti (2 at 2.63 to 2.64 and 8 at 3.22 to 3.25 Å) and 4 Sn at 2.91 to 2.94 Å", "Ti5": "10 Ti (2 at 2.62 to 2.64 and 8 at 3.13 to 3.25 Å), 1 Al at 2.85 Å and 3 Sn (2 at 2.95 and 1 at 2.97 Å)", "Al": "12 Ti (4 at 2.85, 4 at 2.91 and 4 at 2.93 Å) [icosahedron]", "Sn1 and Sn2": "12 Ti at 2.91 to 2.97 Å [icosahedron]"}, "lowest_mixture_of_other_formulas": [{"formula": "Ti3Sn", "space_group": "Pm-3n", "share_of_atoms": 0.75, "formation_energy_eV_per_atom": -0.344, "structure_is_by_analogy": true}, {"formula": "Ti3Al", "space_group": "P6_3/mmc", "share_of_atoms": 0.25, "formation_energy_eV_per_atom": -0.296, "structure_is_from": "the Materials Project"}], "energy_above_that_mixture_meV_per_atom": 24}, "structure": {"cell": {"a": 5.267, "b": 5.253, "c": 10.379}, "sites": [["Ti", "2i", 0.2548, 0, 0], ["Ti", "2j", 0.2499, 0, 0.5], ["Ti", "2r", 0, 0.5, 0.1189], ["Ti", "2r", 0, 0.5, 0.3733], ["Ti", "4v", 0.5, 0.2509, 0.2436], ["Al", "1f", 0.5, 0.5, 0], ["Sn", "1h", 0.5, 0.5, 0.5], ["Sn", "2q", 0, 0, 0.2496]], "relaxed_in": "r²SCAN", "before_relaxation": {"source": "a calculated one from the Alexandria database", "space_group": "Pmmm", "cell": {"a": 5.202, "b": 5.207, "c": 10.424}, "sites": [["Ti", "2i", 0.2556, 0, 0], ["Ti", "2j", 0.2484, 0, 0.5], ["Ti", "2r", 0, 0.5, 0.121], ["Ti", "2r", 0, 0.5, 0.3731], ["Ti", "4v", 0.5, 0.2529, 0.2446], ["Al", "1f", 0.5, 0.5, 0], ["Sn", "1h", 0.5, 0.5, 0.5], ["Sn", "2q", 0, 0, 0.2503]]}}, "notes_on_the_results": {"notes": ["The magnetic order is undecided, since the lowest states are too close to rank with confidence."]}, "run_times": {"relaxation_and_ground_state": ["The learned potential PET-MAD, first guess at the structure, which DFT may not use (16 atoms): 25 s on 4 vCPUs (AMD EPYC).", "r²SCAN single point, 2 runs (16 atoms): 14 s (180 k-points, light settings) and 16 s (36 k-points, spin-polarised) on 4 vCPUs.", "r²SCAN single point, 38 runs (spin-polarised): from 9 s (16 atoms, 180 k-points, light settings) to 7.5 min (32 atoms, 108 k-points, light settings) on 16 vCPUs, summing to 51 min.", "r²SCAN relaxation, 7 runs (spin-polarised): from 30 s (16 atoms, 144 k-points, 2 steps) to 2.8 min (32 atoms, 72 k-points, 5 steps) on 16 vCPUs, summing to 11 min.", "r²SCAN single point, 9 runs (spin-polarised, light settings): from 57 s (32 atoms, 80 k-points) to 14 min (16 atoms, 180 k-points) on 16 vCPUs, summing to 47 min.", "r²SCAN single point with band energies (16 atoms, 300 k-points, bands at 170 k-points, spin-polarised): 71 s on 16 vCPUs (Intel Xeon).", "r²SCAN single point with density of states (16 atoms, 64 k-points, 512-point k-mesh for the density of states, spin-polarised): 22 s on 16 vCPUs (AMD EPYC).", "r²SCAN+SOC single point with density of states (16 atoms, 64 k-points, 512-point k-mesh for the density of states): 1.7 min on 16 vCPUs (AMD EPYC).", "Together these used 30 vCPU-hours."]}}